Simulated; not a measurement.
{"formula": "CaSiO3", "space_group": "P-1", "property": "point defect", "of": {"defect": "O vacancy", "site": ["O", "2i", 0.2358, 0.6328, 0.5199]}, "method": {"name": "HSE06 supercell at one k-point, with the atoms held where r²SCAN left them after a search in PBEsol, and corrected for its size", "program": "VASP 6.6.1, with our DFT code for the band gap and the permittivities, and pydefect 0.10.1 for the correction", "known_error": "Seven anion vacancies' levels were 0.5 eV from measured ones on average."}, "notes": ["Only the nearest neighbours are listed, so longer bonds may be left out.", "The remaining notes are on the crystal's structure and ground state.", "The gap in r²SCAN is typically 20 to 30% too narrow, by our tests."], "caution": "Some of these results are doubtful; see the notes after them.", "structure": {"cell": {"a": 7.075, "b": 7.32, "c": 7.925, "alpha": 103.42, "beta": 95.33, "gamma": 90.05}, "sites": [["Ca", "2i", 0.0289, 0.2509, 0.0054], ["Ca", "2i", 0.2602, 0.9235, 0.6996], ["Ca", "2i", 0.2633, 0.4293, 0.7039], ["Si", "2i", 0.2302, 0.5462, 0.3152], ["Si", "2i", 0.2308, 0.1119, 0.3149], ["Si", "2i", 0.4434, 0.7763, 0.103], ["O", "2i", 0.0346, 0.5634, 0.1983], ["O", "2i", 0.0357, 0.036, 0.1963], ["O", "2i", 0.2348, 0.1266, 0.5183], ["O", "2i", 0.2358, 0.6328, 0.5199], ["O", "2i", 0.2724, 0.3208, 0.2801], ["O", "2i", 0.2998, 0.731, 0.9288], ["O", "2i", 0.3298, 0.2267, 0.9021], ["O", "2i", 0.4063, 0.6293, 0.2296], ["O", "2i", 0.4075, 0.9877, 0.2273]], "relaxed_in": "r²SCAN", "starting_structure": "a measured one from the Crystallography Open Database"}, "values": {"host_band_gap_eV": 6.66, "stable_charges": [2, 0, -1], "transition_levels": [{"charges": "+2/0", "above_valence_band_eV": 3.23, "below_conduction_band_eV": 3.43}, {"charges": "0/-1", "above_valence_band_eV": 6.6, "below_conduction_band_eV": 0.07}]}, "ground_state": {"method": "r²SCAN", "program": "our DFT code", "energy_above_hull_meV_per_atom": 0, "magnetic_order": "none"}, "notes_on_the_results": {"notes": ["Charges from +2 to −2 were calculated, in a supercell of 60 atoms whose images lie 9.5 Å apart. There, at one mean-value k-point, away from Γ, VASP relaxed twelve defect structures with PBEsol, and then, with r²SCAN, the best at each charge that the defect held. A relaxation stops, often at its first step in the second functional, once it is predicted to gain under 4 meV more in the first or 8 meV in the second, and that gain is counted. One that runs out of steps may have up to 50 meV left. The size correction (after Kumagai and Oba) uses a static permittivity of 6.8 to 7.3 by axis. Of three sites it is on the one that is lowest at a charge of +2, by 0.67 and 2.11 eV in PBEsol. Its other charges were started only there, and on another site its levels may differ. Of the nine sites that O has, only three were calculated.", "VASP then ran HSE06 on five of the defect's structures and on the perfect cell, with the atoms held. Those are the states that were stable in r²SCAN or might become so, and the hybrid hasn't tested any other charge. The valence-band top is the perfect cell's highest level, moved by r²SCAN's step from its k-point to the true top, and the gap of 6.7 eV is HSE06's by our DFT code.", "As the Fermi level rises through the gap, the defect's charge goes from +2 to 0, then −1. (+2/0) lies 3.23 eV above the valence-band top and 3.43 eV below the conduction-band bottom. It takes more than one electron at once (negative U), and there the charge +1 lies 0.48 eV higher. (0/−1) lies 6.60 eV above the valence-band top and 0.07 eV below the conduction-band bottom.", "Counting from the valence-band top, the study from r²SCAN's energies, in the same gap, has (+2/0) at 3.19 eV; (0/−1) at 6.45 eV.", "At a charge of +2, one Si atom nearby moves 1.3 Å away from the site, and then has 4 O at 1.60 to 1.73 Å. At a charge of 0, its nearest Si (at first 1.60 Å away) moves about 0.2 Å inwards. At a charge of −1, with one unpaired electron and 41% of the atoms' spin on two Ca, its nearest Si (at first 1.60 Å away) moves about 0.25 Å inwards.", "The level (0/−1) lies so near the conduction-band bottom that the charge −1 may not be stable. HSE06 often makes so wide a gap too narrow, by a few tenths of an eV or, in the widest, by over 2 eV, so levels may lie further from one edge or both than is given, and one just inside the true gap may be missed."]}, "run_times": {"this_property": ["Our DFT code, r²SCAN single point (30 atoms, 24 k-points): 17 s on 4 vCPUs (AMD EPYC).", "Our DFT code, HSE06 single point with band energies (30 atoms, 18 k-points, bands at 1 k-point): 2.3 min on 16 vCPUs (AMD EPYC).", "Our DFT code, r²SCAN single point with band energies (30 atoms, 48 k-points, bands at 4 k-points): 10 s on 16 vCPUs (AMD EPYC).", "Our DFT code, r²SCAN DFPT Γ-point phonons, permittivity and Born charges with their ground state (30 atoms, 24 k-points, further k-points of its own for the field's response): 79 s on 16 vCPUs (Intel Xeon).", "pydefect, finite-size charge corrections, 18 runs: 1 to 3 s each on 4 vCPUs, summing to 39 s.", "Its runs, timed or not, include those on the perfect crystal, and the semilocal search for the defect's structures."]}}